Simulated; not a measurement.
{"formula": "ScNb2Ru5B2", "space_group": "Cmmm", "property": "relaxed structure and formation energy", "method": {"name": "r²SCAN", "program": "dft", "known_error": "On alloys and other crystals with few anions or none in our tests, it missed measured formation enthalpies by 0.05 eV per atom and volumes by 1.5% on average. Its competing phases and elements may have used any of our builds. Put on one zero, their energies agreed within 0.13 meV per atom in nine of ten, but about one magnetic run in fifty ended in another state."}, "notes": ["A learned potential took the relaxation's first steps, and DFT finished it. No distortion of lower symmetry was looked for, except any that an order of spins or orbitals brings, so the crystal may be unstable against one.", "The hull is built from a list of measured and predicted phases of these elements, in the same method. Most of those were relaxed by a learned potential and then loosely by DFT, which in a few left the potential's cell as it was.", "In our tests the cohesive energies of 22 transition metals missed by 0.4 eV per atom on average, and a compound carries its elements' errors in proportion.", "The states at the Fermi level are averaged over about 0.1 eV.", "A label such as Nb1 counts that element's sites, in the structure's order.", "Our list of phases has no other structure of this formula, so none was compared.", "The relaxed crystal is itself among the listed phases, one from the Materials Project."], "structure": {"cell": {"a": 13.259, "b": 13.294, "c": 3.048}, "sites": [["Sc", "4g", 0.1741, 0, 0], ["Nb", "4e", 0.25, 0.25, 0], ["Nb", "4i", 0, 0.3241, 0], ["Ru", "2c", 0.5, 0, 0.5], ["Ru", "2d", 0, 0, 0.5], ["Ru", "8q", 0.1034, 0.1812, 0.5], ["Ru", "8q", 0.173, 0.3927, 0.5], ["B", "4g", 0.3766, 0, 0], ["B", "4i", 0, 0.1195, 0]], "relaxed_in": "r²SCAN", "before_relaxation": {"source": "a calculated one from the Materials Project", "space_group": "Cmmm", "cell": {"a": 13.399, "b": 13.403, "c": 3.053}, "sites": [["Sc", "4g", 0.1747, 0, 0], ["Nb", "4e", 0.25, 0.25, 0], ["Nb", "4i", 0, 0.3233, 0], ["Ru", "2c", 0.5, 0, 0.5], ["Ru", "2d", 0, 0, 0.5], ["Ru", "8q", 0.1039, 0.1799, 0.5], ["Ru", "8q", 0.1729, 0.3927, 0.5], ["B", "4g", 0.3775, 0, 0], ["B", "4i", 0, 0.1194, 0]]}}, "values": {"formation_energy_eV_per_atom": -0.586, "energy_above_hull_meV_per_atom": 0, "cohesive_energy_eV_per_atom": 6.66, "band_gap_eV": 0.0, "states_at_fermi_level_per_eV_per_atom": 0.4, "unenhanced_sommerfeld_coefficient_mJ_per_K2_per_mol_of_atoms": 0.94, "density_g_per_cm3": 9.37, "volume_Å3_per_atom": 13.43, "magnetic_order": "none", "dimensions_of_bonding": 3, "is_polar": false, "nearest_neighbours_Å": {"Ru–B": 2.19, "Nb–Ru": 2.63, "Sc–B": 2.68, "Nb–B": 2.72}, "neighbours": {"Sc": "3 B (1 at 2.68 and 2 at 2.80 Å), 10 Ru (2 at 2.77, 4 at 2.91 and 4 at 3.00 Å), 2 Sc at 3.05 Å and 2 Nb at 3.47 Å", "Nb1": "8 Ru (4 at 2.63 and 4 at 2.64 Å), 4 Nb (2 at 3.05 and 2 at 3.46 Å) and 2 Sc at 3.47 Å", "Nb2": "3 B (1 at 2.72 and 2 at 2.85 Å), 10 Ru (6 at 2.79 and 4 at 2.90 Å) and 4 Nb (2 at 3.05 and 2 at 3.46 Å)", "Ru1": "4 B at 2.24 Å, 6 Ru (4 at 2.70 and 2 at 3.05 Å) and 4 Nb at 2.79 Å", "Ru2": "4 B at 2.20 Å, 4 Sc at 2.77 Å and 6 Ru (4 at 2.77 and 2 at 3.05 Å)", "Ru3 and Ru4": "2 B at 2.19 to 2.21 Å (87 to 88° apart), 4 Nb at 2.63 to 2.90 Å, 6 Ru at 2.70 to 3.12 Å and 2 Sc at 2.91 to 3.00 Å", "B1": "6 Ru (4 at 2.19 and 2 at 2.24 Å), 1 Sc at 2.68 Å and 2 Nb at 2.85 Å", "B2": "6 Ru (2 at 2.20 and 4 at 2.21 Å), 1 Nb at 2.72 Å and 2 Sc at 2.80 Å"}, "lowest_mixture_of_other_formulas": [{"formula": "Sc3Nb3Ru10B4", "space_group": "Amm2", "share_of_atoms": 0.667, "formation_energy_eV_per_atom": -0.597, "structure_is_from": "the Materials Project"}, {"formula": "Nb3Ru5B2", "space_group": "P4/mbm", "share_of_atoms": 0.333, "formation_energy_eV_per_atom": -0.517, "structure_is_from": "the Materials Project"}], "energy_above_that_mixture_meV_per_atom": -16}, "notes_on_the_results": {"notes": ["The formation energy is relative to hcp Sc (ferromagnetic in r²SCAN, unlike the real metal; the moments lower that metal by about 40 meV per Sc atom), bcc Nb, hcp Ru and α-rhombohedral B.", "No lower state came from starting with parallel or opposed spins."]}, "run_times": {"relaxation_and_ground_state": ["r²SCAN single point, 4 runs (20 atoms): from 11 s (112 k-points, light settings) to 25 s (162 k-points, light settings) on 4 vCPUs (AMD EPYC), summing to 74 s.", "r²SCAN single point, 9 runs: from 9 s (20 atoms, 112 k-points, spin-polarised, light settings) to 40 s (40 atoms, 64 k-points, spin-polarised, light settings) on 16 vCPUs, summing to 3.4 min.", "r²SCAN relaxation (20 atoms, 128 k-points, 6 steps): 16 s on 16 vCPUs (AMD EPYC).", "r²SCAN single point with band energies (20 atoms, 162 k-points, bands at 139 k-points): 24 s on 16 vCPUs (AMD EPYC).", "Together these used 70 vCPU-minutes."]}}